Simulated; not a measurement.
{"formula": "SrPdAuGa2", "space_group": "P4/nmm", "property": "electric field gradients and quadrupole couplings", "method": {"name": "r²SCAN", "program": "our DFT code", "known_error": "These runs use's own PAW data, which differ from the ground state's."}, "notes": ["The gradients are for atoms at rest. Vzz is the tensor's principal value of largest size. A coupling is the size of eQVzz/h, for the isotope's tabulated quadrupole moment Q (Stone, IAEA, INDC(NDS)-0833, 2021). A site's number counts its element's sites in the structure's order.", "Spin–orbit coupling is left out, which can move the gradients at and beside Au. In our tests it moved some heavy elements' by next to nothing, and Bi's in Bi₂Se₃ by over half."], "caution": "Some of these results are doubtful; see the notes after them.", "structure": {"origin_choice": 2, "cell": {"a": 4.509, "c": 10.183}, "sites": [["Sr", "2c", 0.25, 0.25, 0.2506], ["Pd", "2c", 0.25, 0.25, 0.6195], ["Au", "2a", 0.75, 0.25, 0], ["Ga", "2b", 0.75, 0.25, 0.5], ["Ga", "2c", 0.25, 0.25, 0.8653]], "relaxed_in": "r²SCAN", "starting_structure": "a calculated one from the Open Quantum Materials Database"}, "values": {"sites": {"Sr": {"Vzz_1e21_V_per_m2": 1.21, "asymmetry": 0.0, "isotope": "87Sr", "quadrupole_coupling_size_MHz": 8.9, "highest_NQR_line_MHz": 1.48}, "Pd": {"Vzz_1e21_V_per_m2": -1.39, "asymmetry": 0.0, "isotope": "105Pd", "quadrupole_coupling_size_MHz": 22.2, "highest_NQR_line_MHz": 6.67}, "Au": {"Vzz_1e21_V_per_m2": 8.0, "asymmetry": 0.0, "Vzz_axis": "along c", "isotope": "197Au", "quadrupole_coupling_size_MHz": 106, "highest_NQR_line_MHz": 52.9}, "Ga1": {"Vzz_1e21_V_per_m2": null}, "Ga2": {"Vzz_1e21_V_per_m2": -1.89, "asymmetry": 0.0, "isotope": "69Ga", "quadrupole_coupling_size_MHz": 7.79, "highest_NQR_line_MHz": 3.9}}}, "ground_state": {"method": "r²SCAN", "program": "our DFT code", "energy_above_hull_meV_per_atom": 31, "magnetic_order": "none"}, "notes_on_the_results": {"notes": ["In 10²¹ V/m², Vzz comes out as under 0.005 in size at Ga1. That isn't given as a value, since it changes much with the k-points.", "By Löwdin's projections in our DFT code, Au's d orbitals hold 9.61 electrons, and dxy + dx²−y² − (dxz + dyz)/2 − dz² is 0.00, with z along the axis of Vzz. These counts move charge from anions to cations, so they compare only between sites with like neighbours, and to about 0.03 electron. A positive imbalance makes Vzz more positive, but uneven p orbitals, which aren't counted, often outweigh it.", "The gradient at Pd is what is left of large parts that cancel. In our repeats of gradients over 0.3 × 10²¹ V/m² that passed our other checks, our DFT code's and VASP's sizes differed by over a quarter at 3 of 36 sites of Pd.", "The gradient at Au is less sure than the known error says. Those of linear gold(I) were 11 to 38% too small, and those of square-planar gold(III) up to 1.9 mm/s off, most of all where the measured one is near zero.", "At Sr, Pd and Ga2, a coarser mesh of k-points may change the gradient by up to a quarter, or by 0.04 × 10²¹ V/m² where it is small.", "The remaining notes are on the crystal's structure and ground state.", "The crystal lies 31 meV per atom above another structure of this formula, one from OQMD in space group P4/nmm too but with its atoms arranged differently."]}, "run_times": {"this_property": ["Our DFT code, r²SCAN single point with electric field gradients (10 atoms, 1,960 k-points): 3.3 min on 4 vCPUs (Intel Xeon).", "Our DFT code, r²SCAN single point with electric field gradients on a coarser k-mesh as a check (10 atoms, 968 k-points): 35 s on 4 vCPUs (Intel Xeon).", "Our DFT code, r²SCAN single point (10 atoms, 432 k-points): 17 s on 4 vCPUs (AMD EPYC).", "Together these used 17 vCPU-minutes."]}}